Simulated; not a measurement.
{"formula": "RbOs2O6", "space_group": "Fd-3m", "property": "orbital make-up of the electronic states", "method": {"name": "r²SCAN, with Löwdin's projections of the states", "program": "our DFT code", "known_error": "In our tests on 61 crystals, our DFT code and VASP agreed within 0.05 eV on a centre and 1 point on a share nine times in ten, but another choice of orbitals often changes a share by 10 to 60% of itself, and typically moves a centre by 0.1 eV, or by 0.3 for an early metal's d and 0.7 for a metal's p."}, "notes": ["Our DFT code projects the states on free atoms' orbitals, made orthogonal by Löwdin's method, and our own script averages over energy, so counts and shares are approximate.", "A shell's centre is the mean energy of the middle 80% of its filled states, over all its element's atoms, and its marks are the means around their 10% and 90% points. Its count includes its share of the bonds, so a formally empty shell has one too.", "What a shell has below the lowest energy that is counted, as in the 2s bands of N, O and F, is left out, so its count can be short.", "Energies are from the Fermi level, and states are counted down to −12 eV, or −17 for Rb 4p. A shell may have gaps between its marks, so its centre is a mean and needn't be a level. Weight in a distant band can pull a mark far out, and the centre too.", "Densities of states are of both spins, and are converged to about 5%, except beside narrow peaks and in dips. Those at the Fermi level are averaged over about 0.1 eV, so beside a steep edge they take in its tail.", "The empty d shell of Rb isn't projected on, though those of Ca, Sr and Ba are. So the other atoms' figures take in part of that weight, and can read up to about a fifth higher than they would beside one of those three.", "The rest of the states lies in shells that aren't named, such as most elements' outer s, or in no orbital, as between the atoms. Most metals' empty p shells aren't projected on, so their neighbours' counts and shares take in part of that weight.", "These states are calculated without spin–orbit coupling, which would split Os 5d and Rb 4p.", "The remaining notes are on the crystal's structure and ground state.", "Without a U, r²SCAN can turn an insulating oxide or halide with moments into a metal.", "The magnetic orders were compared without spin–orbit coupling, which is strong on Os, and can change which is lowest.", "r²SCAN can give a metal moments that are too large, or that the real one lacks, and can choose the wrong order."], "caution": "The crystal's structure or ground state is in some doubt; see the notes after the results.", "values": {"filled_shells": {"Rb 4p": {"electrons_per_atom": 6.0, "centre_eV": -10.6, "lower_mark_eV": -10.7, "upper_mark_eV": -10.5}, "Os 5d": {"electrons_per_atom": 5.2, "centre_eV": -5.0, "lower_mark_eV": -8.4, "upper_mark_eV": -0.5}, "O 2p": {"electrons_per_atom": 4.8, "centre_eV": -4.51, "lower_mark_eV": -7.9, "upper_mark_eV": -1.8}}, "states_at_the_fermi_level_per_eV_per_atom": 0.25, "mean_states_per_eV_per_atom_in_ranges_from_the_fermi_level": {"−1.5 to 0 eV": 0.37, "−0.3 to 0 eV": 0.35, "0 to 0.3 eV": 0.37, "0 to 1.5 eV": 0.41}, "shares_at_the_fermi_level_percent": {"Os 5d": 50, "O 2p": 47, "the rest": 3}, "states_at_the_fermi_level_per_eV_per_atom_of_its_element": {"Os 5d": 0.58, "O 2p": 0.18}}, "structure": {"origin_choice": 2, "cell": {"a": 10.113}, "sites": [["Rb", "8a", 0.125, 0.125, 0.125], ["Os", "16d", 0.5, 0.5, 0.5], ["O", "48f", 0.434, 0.125, 0.125]], "relaxed_in": "r²SCAN", "starting_structure": "a measured one from the Crystallography Open Database"}, "ground_state": {"method": "r²SCAN", "program": "our DFT code", "energy_above_hull_meV_per_atom": 0, "magnetic_order": "antiferromagnetic"}, "notes_on_the_results": {"notes": ["Within 1.5 eV of the Fermi level the density of states, per eV and atom and averaged over about 0.1 eV, is highest (0.95) at −0.65 eV. It stays above half of that from −0.83 to −0.28 eV. Unaveraged, it is under 0.002, as in a gap or a very light band, from about −1.98 to −1.23 eV.", "The remaining notes are on the crystal's structure and ground state.", "In its magnetic order, a distortion shifts atoms by up to 0.08 Å, which is averaged out in the structure that is given.", "Spin–orbit coupling takes the ground state's density of states at the Fermi level from 0.25 to 0.33 per eV per atom."]}, "run_times": {"this_property": ["Our DFT code, r²SCAN single point with density of states (36 atoms, 100 k-points, 567-point k-mesh for the density of states, spin-polarised): 6.7 min on 16 vCPUs (AMD EPYC)."]}}